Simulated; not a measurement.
{"formula": "Cs2HgSBr6", "space_group": "I4/mmm", "property": "spin–orbit splittings at the band edges", "method": {"name": "r²SCAN with spin–orbit coupling", "program": "dft", "known_error": "In our tests on 11 semiconductors with no atom heavier than tellurium, r²SCAN's split-off energies were typically 5% under the measured ones (in Carrier and Wei, arXiv:cond-mat/0403409), while its gaps are usually too narrow, and its spin splittings have had only one test against measurement (Sakano et al., arXiv:1205.3005)."}, "notes": ["The bands, and so the gap, were made self-consistent with spin–orbit coupling, with no atom moved.", "The crystal has an inversion, which with time reversal keeps every level twofold, so no band's spins are split.", "Coordinates of k are in the reciprocal axes of the conventional cell.", "The remaining notes are on the crystal's structure and ground state.", "The gap of a halide in r²SCAN+rVV10 is typically 25 to 35% too narrow, by our tests."], "structure": {"cell": {"a": 7.787, "c": 11.321}, "sites": [["Cs", "4d", 0, 0.5, 0.25], ["Hg", "2a", 0, 0, 0], ["S", "2b", 0, 0, 0.5], ["Br", "4e", 0, 0, 0.2198], ["Br", "8h", 0.2736, 0.2736, 0]], "relaxed_in": "r²SCAN+rVV10", "starting_structure": "a calculated one from the Alexandria database"}, "values": {"r²SCAN_gap_without_the_coupling_eV": 1.43, "r²SCAN_gap_with_the_coupling_eV": 1.42, "valence_top_at": "near k = (0, 0, 0.67)", "conduction_bottom_at": "near k = (0.5, 0, 0)", "valence_spin_splitting_meV": 0, "valence_spin_splitting_coefficient_α_eV_Å": 0, "conduction_spin_splitting_meV": 0, "conduction_spin_splitting_coefficient_α_eV_Å": 0}, "ground_state": {"method": "r²SCAN+rVV10", "program": "dft", "energy_above_hull_meV_per_atom": 42, "magnetic_order": "none"}, "notes_on_the_results": {"notes": ["Without the coupling, neither edge is a threefold level that lies clear of the other bands, so no split-off energy is given."]}, "run_times": {"this_property": ["r²SCAN single point, 2 runs (10 atoms): 6 s (3×3×3 k-mesh) and 17 s (5×5×5 k-mesh) on 4 vCPUs (Intel Xeon).", "r²SCAN single point with band energies, 3 runs (10 atoms, 3×3×3 k-mesh): from 12 s (bands at 12 k-points) to 32 s (bands at 51 k-points) on 4 vCPUs (Intel Xeon), summing to 63 s.", "r²SCAN+SOC single point with band energies (10 atoms, 3×3×3 k-mesh, with a search for the band edges over many further k-points): 10 s on 16 vCPUs (Intel Xeon).", "Together these used 8.4 vCPU-minutes."]}}